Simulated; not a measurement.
{"material": "amorphous Hf₀.₉Lu₀.₁O₁.₉₅ on monolayer MoTe₂", "family": "amorphous insulators on monolayer channels", "design": {"channel": "MoTe2", "host": "Hf", "guest": "Lu", "share": 0.1, "nitrogen": 0}, "what": "one periodic stack of amorphous Hf₀.₉Lu₀.₁O₁.₉₅ and monolayer MoTe₂, with two interfaces", "formula": "Hf41Lu4Mo12H8O92Te24", "method": "A stack is periodic, with one perfect trigonal prismatic sheet of 12 formula units between the two faces of a film of the insulator. The film was melted and quenched alone by the learned potential PET-MAD, with every mass set to 25 u, and four hydrogens on each face, which extra anions balance (two H₂O in an oxide). Restraints kept it within 21 Å, the anions apart, and each hydrogen on an anion near its face. That potential, with D3's dispersion, laid the sheet on the film and set the stack's height. Then r²SCAN+rVV10 relaxed its atoms for up to about eight steps at Γ, and r²SCAN at one other k-point lined up the sheet and the film's middle by the potentials at their atoms. The insulator's edges are medians over 6 cells of the glass alone, which PET-MAD quenched and r²SCAN relaxed. They are from PBE0 with 1/ε∞ of exact exchange, in one snapshot of PET-MAD's zero-point and 300 K vibrations. The sheet is cut from the 2H crystal, as r²SCAN+rVV10 relaxes that. Its edges are the free sheet's in HSE06, each moved as spin–orbit coupling moves r²SCAN's. The code is our DFT code, but for the crystal, the spin–orbit shifts and the glass's ε∞, which are VASP's.", "check_against_measurements": {"summary": "This method failed its check, against 20 barriers for holes by photoemission on MoS₂ and WS₂ of one or more layers. A change of insulator was 1.31 eV off (root mean square), where 0.5 was allowed and predicting no change gives 1.28. The values were 1.0 eV off, and the worst, one each of TiO₂ and ZnO, 2.5 eV. Three changes of channel on silica were 0.95 eV off, against 0.57. Six conduction edges by internal photoemission were from 0.4 eV too low to 1.4 eV too high. These figures are from before hydrogen was tethered to the anions in the melt. The channel's gap, which the barrier for electrons subtracts, is unchecked, as are the density, the permittivity and the bonds.", "properties": {}}, "caveats": ["The barriers rest on the dipoles of the film's faces, which the potential and the assumed amount of hydrogen set, and the standard errors leave that out. The potential feels no long-range field, and nothing keeps a film unpolarised. So a stack's barriers are for the film's middle, between faces whose own can differ by 2 eV. An insulator that is grown on a sheet may meet it quite differently, and its screening of the sheet's gap isn't included.", "A stack has a gap if r²SCAN gives it over 0.3 eV at its one k-point. The others are averaged in, and the mean is unsound if they are the majority.", "By our own rule, a cell is partly crystallised if its cations' strongest Bragg peak is over half a perfect crystal's. Glassy ones have 0.15 to 0.4 of it, and some lie between.", "The hybrid's gaps of these glasses can miss those of real films by about 2 eV either way. Silica's is 9.9 eV against a measured 8.9 (Afanas'ev and Stesmans, 2000).", "The quick quench leaves defects in some films, such as molecules of water, or silicon with under four anions."], "this_stack": {"electron_barrier_ev": 1.603, "hole_barrier_ev": 3.213, "r2scan_gap_at_one_k_point_ev": 1.517}, "mean_of_all_stacks": {"electron_barrier_ev": 1.745, "hole_barrier_ev": 3.071, "percent_with_a_gap": 100.0}, "partly_crystallised": false, "strongest_bragg_peak_of_the_cations": 0.252, "closest_pair_across_without_hydrogen": {"atoms": "Te–O", "angstrom": 3.17}, "hydrogens_on_no_anion": 0, "oxygens_with_two_or_more_hydrogens": 0, "quench_ps": 13.8, "structure_from_learned_potential": {"lattice_angstrom": [[12.271, 0.0, 0.0], [-6.135, 10.627, 0.0], [0.0, 0.0, 24.045]], "sites_fractional": [["Mo", 0.164, 0.6602, 0.0667], ["Te", 0.8299, 0.3269, 0.9922], ["Te", 0.8317, 0.327, 0.1413], ["Mo", 0.3308, 0.9953, 0.0672], ["Te", 0.9973, 0.6592, 0.9914], ["Te", 0.9982, 0.6612, 0.1412], ["Mo", 0.1638, 0.16, 0.0666], ["Te", 0.8304, 0.8259, 0.9919], ["Te", 0.8308, 0.8248, 0.1393], ["Mo", 0.3308, 0.4943, 0.0671], ["Te", 0.9975, 0.1598, 0.9915], ["Te", 0.9978, 0.1618, 0.1404], ["Mo", 0.5003, 0.828, 0.0675], ["Te", 0.165, 0.4944, 0.9914], ["Te", 0.1636, 0.4936, 0.1411], ["Mo", 0.4976, 0.3268, 0.0679], ["Te", 0.1644, 0.9938, 0.9912], ["Te", 0.163, 0.9934, 0.1412], ["Mo", 0.6632, 0.6583, 0.0663], ["Te", 0.3312, 0.3274, 0.9931], ["Te", 0.3297, 0.3269, 0.1416], ["Mo", 0.8311, 0.994, 0.0664], ["Te", 0.4973, 0.6602, 0.992], ["Te", 0.4984, 0.6601, 0.1415], ["Mo", 0.6642, 0.1597, 0.0671], ["Te", 0.3335, 0.8292, 0.9937], ["Te", 0.3315, 0.8275, 0.1412], ["Mo", 0.8312, 0.4938, 0.0672], ["Te", 0.4976, 0.1612, 0.9925], ["Te", 0.4979, 0.16, 0.1421], ["Mo", 0.9987, 0.8267, 0.0657], ["Te", 0.6634, 0.4907, 0.9928], ["Te", 0.6648, 0.494, 0.1419], ["Mo", 0.9981, 0.3277, 0.0659], ["Te", 0.6646, 0.9937, 0.992], ["Te", 0.6667, 0.9944, 0.1422], ["O", 0.0091, 0.8256, 0.8762], ["Hf", 0.5925, 0.302, 0.7249], ["Hf", 0.2301, 0.3955, 0.5698], ["O", 0.8251, 0.139, 0.3283], ["O", 0.5578, 0.5869, 0.3921], ["Hf", 0.0477, 0.2554, 0.7822], ["O", 0.4868, 0.266, 0.6527], ["O", 0.4004, 0.448, 0.5184], ["O", 0.224, 0.4304, 0.825], ["O", 0.9468, 0.2699, 0.712], ["O", 0.4691, 0.2243, 0.5499], ["O", 0.4703, 0.2891, 0.4024], ["O", 0.0069, 0.9723, 0.4692], ["Hf", 0.339, 0.3305, 0.6823], ["O", 0.8011, 0.512, 0.4313], ["O", 0.1769, 0.6505, 0.4039], ["O", 0.2649, 0.2323, 0.4602], ["O", 0.0054, 0.0354, 0.7546], ["Hf", 0.6118, 0.5856, 0.714], ["Hf", 0.5033, 0.6724, 0.5322], ["O", 0.6942, 0.3037, 0.3503], ["O", 0.8367, 0.7493, 0.4254], ["O", 0.7759, 0.9659, 0.5694], ["O", 0.0239, 0.7414, 0.3631], ["Hf", 0.7454, 0.1424, 0.7361], ["O", 0.6484, 0.9427, 0.7519], ["Hf", 0.46, 0.8032, 0.757], ["O", 0.9081, 0.6591, 0.5621], ["Hf", 0.7812, 0.8033, 0.6092], ["O", 0.5056, 0.6713, 0.7236], ["O", 0.7373, 0.3212, 0.6593], ["Hf", 0.4245, 0.4116, 0.4338], ["O", 0.0576, 0.7516, 0.4747], ["O", 0.3341, 0.5814, 0.5732], ["Hf", 0.6375, 0.2448, 0.589], ["Hf", 0.6464, 0.3313, 0.4301], ["O", 0.3678, 0.9984, 0.6306], ["O", 0.9531, 0.4708, 0.3438], ["O", 0.8422, 0.8144, 0.5297], ["O", 0.5836, 0.0638, 0.5674], ["Hf", 0.2132, 0.5883, 0.8116], ["O", 0.3578, 0.6323, 0.3544], ["O", 0.9528, 0.4957, 0.7], ["O", 0.2438, 0.4189, 0.6584], ["O", 0.8434, 0.8957, 0.8428], ["O", 0.7407, 0.5665, 0.3075], ["O", 0.5973, 0.7657, 0.6139], ["O", 0.2187, 0.2724, 0.7483], ["O", 0.7402, 0.2933, 0.7732], ["Hf", 0.8632, 0.2942, 0.367], ["Hf", 0.3307, 0.8411, 0.582], ["O", 0.2624, 0.3863, 0.3927], ["O", 0.9874, 0.8314, 0.7758], ["Hf", 0.0193, 0.8874, 0.3961], ["O", 0.9748, 0.7143, 0.6742], ["Hf", 0.519, 0.7448, 0.4025], ["O", 0.3035, 0.2826, 0.5975], ["O", 0.8965, 0.851, 0.3292], ["O", 0.0824, 0.6418, 0.7797], ["O", 0.8069, 0.275, 0.56], ["O", 0.397, 0.7039, 0.8248], ["O", 0.8751, 0.9996, 0.2466], ["O", 0.2058, 0.045, 0.5359], ["Hf", 0.9823, 0.5905, 0.4041], ["O", 0.6251, 0.6125, 0.5513], ["Hf", 0.3114, 0.1159, 0.6007], ["O", 0.8599, 0.1148, 0.7912], ["Hf", 0.5523, 0.9964, 0.4834], ["Lu", 0.1541, 0.8278, 0.8176], ["Hf", 0.0319, 0.9875, 0.836], ["O", 0.5634, 0.1148, 0.7149], ["Hf", 0.8324, 0.5439, 0.6434], ["O", 0.1161, 0.1779, 0.8438], ["O", 0.1827, 0.8665, 0.7184], ["Hf", 0.9012, 0.4633, 0.7814], ["Hf", 0.1054, 0.2136, 0.4305], ["O", 0.3737, 0.9043, 0.7751], ["O", 0.5877, 0.4317, 0.4822], ["Lu", 0.768, 0.6167, 0.4971], ["Hf", 0.8347, 0.7081, 0.8356], ["O", 0.0116, 0.5046, 0.4835], ["O", 0.0215, 0.4068, 0.8078], ["O", 0.1564, 0.3906, 0.492], ["Hf", 0.517, 0.4183, 0.5698], ["O", 0.217, 0.0311, 0.8245], ["O", 0.1529, 0.823, 0.5779], ["O", 0.9572, 0.1542, 0.4859], ["O", 0.8366, 0.8873, 0.6858], ["Hf", 0.2985, 0.2193, 0.8088], ["O", 0.3608, 0.9527, 0.5054], ["Hf", 0.2522, 0.8183, 0.446], ["Hf", 0.0626, 0.6358, 0.547], ["O", 0.6925, 0.4345, 0.5794], ["Hf", 0.8023, 0.9189, 0.7635], ["Hf", 0.7352, 0.6919, 0.3574], ["O", 0.4428, 0.8602, 0.4234], ["Hf", 0.8233, 0.9601, 0.4912], ["O", 0.7358, 0.6433, 0.6492], ["Hf", 0.3699, 0.0193, 0.7172], ["O", 0.4856, 0.406, 0.7419], ["O", 0.4916, 0.8416, 0.5448], ["O", 0.2701, 0.6509, 0.7312], ["O", 0.0288, 0.3324, 0.4075], ["O", 0.8024, 0.2892, 0.4444], ["O", 0.2178, 0.9574, 0.4148], ["Hf", 0.1137, 0.679, 0.6947], ["O", 0.9929, 0.9145, 0.6135], ["Hf", 0.9135, 0.3266, 0.6373], ["O", 0.7273, 0.718, 0.7705], ["O", 0.7533, 0.1081, 0.655], ["Hf", 0.0385, 0.8771, 0.5377], ["O", 0.4835, 0.4925, 0.6435], ["O", 0.7125, 0.0179, 0.4558], ["O", 0.6303, 0.7836, 0.472], ["Lu", 0.3676, 0.6243, 0.6586], ["Hf", 0.2166, 0.5117, 0.4228], ["Hf", 0.0394, 0.9164, 0.696], ["O", 0.2415, 0.7131, 0.5144], ["O", 0.552, 0.153, 0.4591], ["O", 0.4153, 0.1783, 0.7627], ["O", 0.6775, 0.8305, 0.3503], ["Hf", 0.8499, 0.9932, 0.3265], ["O", 0.2253, 0.0857, 0.6782], ["O", 0.1931, 0.7005, 0.8714], ["Hf", 0.9469, 0.3172, 0.5], ["O", 0.4534, 0.8467, 0.6599], ["O", 0.6789, 0.6284, 0.8825], ["O", 0.0374, 0.3248, 0.5829], ["O", 0.2114, 0.6778, 0.6266], ["O", 0.0167, 0.073, 0.3728], ["Lu", 0.3506, 0.1176, 0.4646], ["O", 0.8504, 0.5566, 0.8303], ["O", 0.7237, 0.4892, 0.7198], ["O", 0.4073, 0.3479, 0.8615], ["Hf", 0.6219, 0.9478, 0.6148], ["O", 0.3901, 0.6127, 0.4585], ["O", 0.962, 0.4992, 0.6025], ["H", 0.819, 0.5848, 0.2904], ["H", 0.6972, 0.3638, 0.3233], ["H", 0.3202, 0.6686, 0.3314], ["H", 0.8998, 0.9409, 0.2337], ["H", 0.3023, 0.4353, 0.8358], ["H", 0.2611, 0.7366, 0.8981], ["H", 0.4905, 0.42, 0.8651], ["H", 0.6318, 0.6717, 0.885]]}, "structure_after_r2scan": {"lattice_angstrom": [[12.271, 0.0, 0.0], [-6.135, 10.627, 0.0], [0.0, 0.0, 24.045]], "sites_fractional": [["Mo", 0.1527, 0.6389, 0.0644], ["Te", 0.833, 0.3195, 0.9953], ["Te", 0.8337, 0.3189, 0.1324], ["Mo", 0.3343, 0.0031, 0.065], ["Te", 0.9998, 0.6521, 0.9863], ["Te", 0.0009, 0.6534, 0.1422], ["Mo", 0.152, 0.139, 0.0647], ["Te", 0.8337, 0.8194, 0.9958], ["Te", 0.8346, 0.8198, 0.131], ["Mo", 0.3341, 0.502, 0.065], ["Te", 0.0011, 0.1537, 0.9859], ["Te", 0.0012, 0.1564, 0.1417], ["Mo", 0.5176, 0.8203, 0.0647], ["Te", 0.169, 0.4882, 0.9861], ["Te", 0.1664, 0.4866, 0.1422], ["Mo", 0.5154, 0.3195, 0.0654], ["Te", 0.1679, 0.988, 0.9867], ["Te", 0.1661, 0.9864, 0.1425], ["Mo", 0.652, 0.6367, 0.0643], ["Te", 0.3337, 0.3202, 0.9972], ["Te", 0.3335, 0.32, 0.1336], ["Mo", 0.8342, 0.0031, 0.0641], ["Te", 0.5005, 0.6525, 0.9868], ["Te", 0.5016, 0.6533, 0.1427], ["Mo", 0.6511, 0.1372, 0.064], ["Te", 0.3365, 0.8221, 0.998], ["Te", 0.3349, 0.8205, 0.1332], ["Mo", 0.8339, 0.5007, 0.0646], ["Te", 0.4999, 0.1542, 0.9865], ["Te", 0.5011, 0.1529, 0.1429], ["Mo", 0.0161, 0.8195, 0.0638], ["Te", 0.6666, 0.4842, 0.9868], ["Te", 0.6678, 0.4864, 0.1428], ["Mo", 0.016, 0.3213, 0.0634], ["Te", 0.6674, 0.9863, 0.9858], ["Te", 0.6681, 0.9874, 0.1424], ["O", 0.0088, 0.8271, 0.874], ["Hf", 0.5928, 0.3043, 0.7247], ["Hf", 0.2274, 0.3986, 0.5713], ["O", 0.8282, 0.1436, 0.3293], ["O", 0.5545, 0.5899, 0.3941], ["Hf", 0.0539, 0.2637, 0.7812], ["O", 0.4887, 0.2774, 0.6523], ["O", 0.4, 0.4505, 0.5203], ["O", 0.2341, 0.4293, 0.8203], ["O", 0.9598, 0.2811, 0.713], ["O", 0.4682, 0.2285, 0.5505], ["O", 0.4692, 0.291, 0.4052], ["O", 0.0073, 0.9776, 0.4719], ["Hf", 0.343, 0.3447, 0.6831], ["O", 0.8019, 0.5156, 0.4339], ["O", 0.1757, 0.6561, 0.4062], ["O", 0.2628, 0.2347, 0.4628], ["O", 0.9854, 0.9977, 0.7419], ["Hf", 0.6131, 0.5887, 0.7148], ["Hf", 0.4978, 0.6741, 0.5325], ["O", 0.6935, 0.3076, 0.3523], ["O", 0.8327, 0.7549, 0.4276], ["O", 0.7629, 0.9635, 0.5653], ["O", 0.0217, 0.7456, 0.3663], ["Hf", 0.7469, 0.1458, 0.7389], ["O", 0.6456, 0.9557, 0.7633], ["Hf", 0.4633, 0.8088, 0.7613], ["O", 0.906, 0.6611, 0.5636], ["Hf", 0.766, 0.8005, 0.6076], ["O", 0.5149, 0.681, 0.727], ["O", 0.7365, 0.3295, 0.6588], ["Hf", 0.4231, 0.4146, 0.4355], ["O", 0.0552, 0.7613, 0.4782], ["O", 0.3289, 0.5818, 0.5732], ["Hf", 0.6381, 0.2473, 0.5889], ["Hf", 0.6466, 0.3346, 0.4321], ["O", 0.3813, 0.0096, 0.6291], ["O", 0.9527, 0.4743, 0.3451], ["O", 0.8403, 0.8188, 0.5302], ["O", 0.5951, 0.0696, 0.5697], ["Hf", 0.2202, 0.5878, 0.8143], ["O", 0.3521, 0.6334, 0.3556], ["O", 0.947, 0.4886, 0.7037], ["O", 0.2499, 0.4322, 0.6604], ["O", 0.8425, 0.8918, 0.8367], ["O", 0.74, 0.5675, 0.3117], ["O", 0.5753, 0.7551, 0.6115], ["O", 0.213, 0.2621, 0.7439], ["O", 0.7431, 0.296, 0.7738], ["Hf", 0.8632, 0.2972, 0.368], ["Hf", 0.3308, 0.8485, 0.5827], ["O", 0.2613, 0.3883, 0.3946], ["O", 0.0009, 0.8187, 0.7748], ["Hf", 0.018, 0.8929, 0.3989], ["O", 0.9815, 0.7077, 0.6745], ["Hf", 0.5149, 0.7482, 0.4033], ["O", 0.2997, 0.2847, 0.601], ["O", 0.8938, 0.8535, 0.3315], ["O", 0.0867, 0.6354, 0.7816], ["O", 0.8095, 0.2871, 0.5603], ["O", 0.401, 0.7039, 0.828], ["O", 0.8568, 0.9894, 0.2465], ["O", 0.2015, 0.0471, 0.5407], ["Hf", 0.9816, 0.5933, 0.4049], ["O", 0.6263, 0.6196, 0.5528], ["Hf", 0.3139, 0.1214, 0.6031], ["O", 0.872, 0.1146, 0.7863], ["Hf", 0.5539, 0.9995, 0.4869], ["Lu", 0.164, 0.8262, 0.8182], ["Hf", 0.0284, 0.9776, 0.8279], ["O", 0.567, 0.1197, 0.7145], ["Hf", 0.8308, 0.5451, 0.6446], ["O", 0.112, 0.1678, 0.8365], ["O", 0.1943, 0.852, 0.7162], ["Hf", 0.9077, 0.4624, 0.7859], ["Hf", 0.1034, 0.2157, 0.4323], ["O", 0.3756, 0.9083, 0.7806], ["O", 0.5872, 0.4368, 0.4835], ["Lu", 0.7678, 0.6206, 0.4984], ["Hf", 0.8367, 0.708, 0.8325], ["O", 0.013, 0.5099, 0.485], ["O", 0.0257, 0.4047, 0.8139], ["O", 0.1546, 0.3914, 0.493], ["Hf", 0.5194, 0.4234, 0.571], ["O", 0.2174, 0.0268, 0.8179], ["O", 0.1496, 0.827, 0.5826], ["O", 0.9522, 0.1565, 0.4863], ["O", 0.7571, 0.9042, 0.6738], ["Hf", 0.2964, 0.215, 0.806], ["O", 0.3613, 0.9597, 0.5071], ["Hf", 0.2526, 0.8244, 0.4472], ["Hf", 0.0604, 0.6409, 0.5483], ["O", 0.6939, 0.4406, 0.5793], ["Hf", 0.7944, 0.9177, 0.757], ["Hf", 0.7332, 0.6962, 0.359], ["O", 0.4399, 0.8634, 0.4259], ["Hf", 0.8192, 0.9609, 0.4893], ["O", 0.7433, 0.6545, 0.6514], ["Hf", 0.3747, 0.016, 0.7172], ["O", 0.4829, 0.41, 0.7438], ["O", 0.4863, 0.8453, 0.5474], ["O", 0.2754, 0.6516, 0.7335], ["O", 0.0286, 0.3363, 0.408], ["O", 0.8028, 0.2925, 0.4454], ["O", 0.2175, 0.9631, 0.4168], ["Hf", 0.116, 0.6643, 0.6953], ["O", 0.9699, 0.8999, 0.6209], ["Hf", 0.913, 0.3298, 0.6402], ["O", 0.7497, 0.7291, 0.7611], ["O", 0.7603, 0.1278, 0.6567], ["Hf", 0.0339, 0.8801, 0.5419], ["O", 0.4897, 0.5036, 0.6443], ["O", 0.7082, 0.0179, 0.4528], ["O", 0.6249, 0.7857, 0.4729], ["Lu", 0.3816, 0.6391, 0.6581], ["Hf", 0.2134, 0.5135, 0.4232], ["Hf", 0.0535, 0.8988, 0.6948], ["O", 0.2384, 0.721, 0.516], ["O", 0.5555, 0.1587, 0.4634], ["O", 0.4155, 0.179, 0.7593], ["O", 0.6732, 0.8329, 0.3515], ["Hf", 0.8451, 0.9931, 0.3265], ["O", 0.2265, 0.0657, 0.6793], ["O", 0.1963, 0.699, 0.8734], ["Hf", 0.9461, 0.3214, 0.5013], ["O", 0.463, 0.8592, 0.6693], ["O", 0.6669, 0.6203, 0.8694], ["O", 0.0364, 0.3294, 0.5846], ["O", 0.2256, 0.6873, 0.6287], ["O", 0.0134, 0.0745, 0.3749], ["Lu", 0.351, 0.1224, 0.467], ["O", 0.8506, 0.5549, 0.8306], ["O", 0.7194, 0.4917, 0.7193], ["O", 0.4025, 0.3423, 0.86], ["Hf", 0.6302, 0.9512, 0.6217], ["O", 0.3849, 0.6145, 0.4591], ["O", 0.9714, 0.5095, 0.6072], ["H", 0.8157, 0.5835, 0.2927], ["H", 0.6952, 0.3663, 0.3248], ["H", 0.3146, 0.6717, 0.3335], ["H", 0.8694, 0.9254, 0.2293], ["H", 0.3104, 0.4318, 0.8333], ["H", 0.26, 0.736, 0.9024], ["H", 0.4858, 0.4153, 0.8635], ["H", 0.6192, 0.6626, 0.8741]]}, "definitions": "The barrier for holes is the channel's valence edge less the insulator's, and that for electrons is the insulator's conduction edge less the channel's. By our own rule, the glass's valence edge passes over one filled level for every 20 anions, which in oxides usually puts it 0.2 to 0.7 eV under the highest, and with nitrogen can put it further. Its conduction edge passes over up to as many empty levels that are spread over fewer than ten atoms.", "run_times": ["r²SCAN and HSE06 on the channel in our DFT code, 2 runs (3 to 12 atoms): 17 to 235 s each on 16 vCPUs (AMD EPYC, Intel Xeon).", "melt, quench and vibrations of the glass with PET-MAD, 6 runs (106 atoms): 2,102 to 2,278 s each on 4 vCPUs (AMD EPYC).", "r²SCAN relaxation of the glass in our DFT code, 6 runs (106 atoms): 373 to 878 s each on 16 vCPUs (AMD EPYC, Intel Xeon).", "levels of the glass in our DFT code, once with HSE06 and twice with dielectric-dependent PBE0, 6 runs (106 atoms): 499 to 894 s each on 16 vCPUs (AMD EPYC, Intel Xeon).", "melt and quench of the film with PET-MAD, 16 runs (145 atoms): 1,358 to 2,782 s each on 4 vCPUs (AMD EPYC, Intel Xeon).", "relaxation of the sheet on the film with PET-MAD and D3, 16 runs (181 atoms): 408 to 820 s each on 4 vCPUs (AMD EPYC, Intel Xeon).", "r²SCAN+rVV10 relaxation of the stack in our DFT code, 16 runs (181 atoms): 124 to 483 s each on 16 vCPUs (AMD EPYC, Intel Xeon)."]}